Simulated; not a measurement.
{"material": "Sn(100) on TiSi-ended Ti₅Si₃(0001) (Mn₅Si₃ structure)", "family": "metal films on silicides and a germanide", "design": {"metal": "Sn(100)", "substrate": "Ti5Si3(0001):TiSi"}, "interface": "Sn(100) on TiSi-ended Ti₅Si₃(0001) (Mn₅Si₃ structure)", "metal_structure": "β-tin", "model": "A clean film on a clean face, at 0 K. It is strained to a common cell with at least six of its atoms to a layer, and never to a smaller one or a multiple of that, even where the two lattices match, so it usually meets the face at many different sites. The work of adhesion is the work to part them, or twice the metal's surface energy if that is less. The contact angle follows from it by the Young–Dupré equation.", "method": "r²SCAN+rVV10 with PAW at 450 eV, in the DFT code. The learned potential PET-MAD searched for the face's reconstruction and the film's placing, and DFT relaxed the lowest that it found, with the ceramic's lower half held and the film's outer layers rigid. There is no dipole correction. Each material's crystal and surface energy, and an insulator's band edges, were calculated once beforehand, and aren't among this design's timed runs.", "check_against_measurements": {"summary": "No measurement of wetting was found for these crystals, so the values are unchecked. On insulating oxides and halides, the same method's changes were 0.73 J/m² off, against 0.84 for predicting none.", "properties": {}}, "warnings": ["This face's ending names its highest atoms, or an ionic crystal's highest cation, which needn't make up its whole outer plane."], "work_of_adhesion_J_per_m2": 1.19, "work_to_part_J_per_m2": 1.63, "work_to_part_before_sides_relax_J_per_m2": 1.88, "work_to_part_by_PET_MAD_J_per_m2": 1.45, "given_back_as_sides_relax_J_per_m2": {"film": 0.14, "ceramic": 0.12}, "contact_angle_degrees": 0, "metal_surface_energy_J_per_m2": 0.59, "ceramic_surface_energy_mean_of_both_faces_J_per_m2": 2.35, "first_layer_above_highest_ceramic_atom_angstrom": 2.39, "first_layer_to_nearest_ceramic_atom": {"Sn–Ti": {"least_angstrom": 2.78, "mean_angstrom": 3.0, "film_atoms": 16, "film_atoms_near_the_least": 13, "near_means_within_angstrom": 0.35}, "Sn–Si": {"least_angstrom": 2.72, "mean_angstrom": 3.02, "film_atoms": 16, "film_atoms_near_the_least": 10, "near_means_within_angstrom": 0.35}}, "in_the_top_angstrom_of_a_cell_of_the_bare_face": "3 Si and 3 Ti", "area_angstrom2": 143.5, "film_principal_strains": [0.02, -0.05], "angle_as_laid_between_film_shortest_in_plane_bond_and_face_shortest_repeat_degrees": 16.1, "k_mesh": [3, 3, 1], "crystals": ["Ti₅Si₃ is indexed in P63/mcm, with a = 7.432 Å, c = 5.100 Å, as DFT relaxed it. It started from the Crystallography Open Database's entry 1541130, which PET-MAD relaxed first."], "structure_relaxed_by_PET_MAD": {"cell_angstrom": [[0.0, 12.872, 0.0], [-11.148, 6.436, 0.0], [0.0, 0.0, 31.357]], "elements": ["Ti", "Ti", "Ti", "Ti", "Ti", "Ti", "Ti", "Ti", "Ti", "Si", "Si", "Si", "Si", "Si", "Si", "Si", "Si", "Si", "Ti", "Ti", "Ti", "Ti", "Ti", "Ti", "Ti", "Ti", "Ti", "Ti", "Ti", "Ti", "Ti", "Ti", "Ti", "Si", "Si", "Si", "Si", "Si", "Si", "Si", "Si", "Si", "Ti", "Ti", "Ti", "Ti", "Ti", "Ti", "Ti", "Ti", "Ti", "Ti", "Ti", "Ti", "Ti", "Ti", "Ti", "Si", "Si", "Si", "Si", "Si", "Si", "Si", "Si", "Si", "Ti", "Ti", "Ti", "Ti", "Ti", "Ti", "Ti", "Ti", "Ti", "Ti", "Ti", "Ti", "Ti", "Ti", "Ti", "Si", "Si", "Si", "Si", "Si", "Si", "Si", "Si", "Si", "Ti", "Ti", "Ti", "Ti", "Ti", "Ti", "Sn", "Sn", "Sn", "Sn", "Sn", "Sn", "Sn", "Sn", "Sn", "Sn", "Sn", "Sn", "Sn", "Sn", "Sn", "Sn", "Sn", "Sn", "Sn", "Sn", "Sn", "Sn", "Sn", "Sn", "Sn", "Sn", "Sn", "Sn", "Sn", "Sn", "Sn", "Sn", "Sn", "Sn", "Sn", "Sn", "Sn", "Sn", "Sn", "Sn", "Sn", "Sn", "Sn", "Sn", "Sn", "Sn", "Sn", "Sn", "Sn", "Sn", "Sn", "Sn", "Sn", "Sn", "Sn", "Sn", "Sn", "Sn", "Sn", "Sn", "Sn", "Sn", "Sn", "Sn"], "positions_angstrom": [[-1.778, 6.439, 14.289], [-9.357, 6.434, 14.42], [-5.729, 12.875, 14.415], [-0.985, 1.575, 14.435], [-8.364, 14.515, 14.38], [-4.562, 7.969, 14.371], [-8.371, 11.22, 14.386], [-4.572, 4.914, 14.352], [-0.975, 11.31, 14.412], [-10.291, 12.87, 14.186], [-6.616, 6.443, 14.403], [-3.031, 12.877, 14.283], [-2.22, 3.908, 14.291], [-9.72, 16.805, 14.318], [-5.981, 10.301, 14.356], [-9.725, 8.937, 14.319], [-5.979, 15.444, 14.362], [-2.21, 8.977, 14.277], [-11.123, 10.712, 13.274], [-7.444, 4.319, 13.317], [-3.751, 10.706, 13.29], [-3.752, 2.174, 13.291], [-11.116, 15.029, 13.271], [-7.45, 8.554, 13.314], [-9.2, 12.874, 11.824], [-5.588, 6.438, 11.86], [-1.853, 12.872, 11.872], [-2.794, 4.869, 11.853], [-10.254, 17.727, 11.848], [-6.507, 11.267, 11.874], [-10.254, 8.015, 11.849], [-6.503, 14.482, 11.872], [-2.795, 8.004, 11.853], [-0.736, 6.436, 11.868], [-8.238, 6.436, 11.916], [-4.512, 12.874, 11.93], [-1.484, 2.544, 11.919], [-8.89, 15.436, 11.897], [-5.191, 8.962, 11.91], [-8.893, 10.309, 11.898], [-5.189, 3.914, 11.904], [-1.484, 10.327, 11.914], [-3.724, 2.146, 10.606], [0.005, 8.595, 10.595], [-7.433, 8.572, 10.605], [0.003, 4.276, 10.595], [-7.434, 4.302, 10.603], [-3.725, 10.727, 10.606], [-1.859, 6.436, 9.332], [-9.29, 6.436, 9.332], [-5.575, 12.872, 9.332], [-0.929, 1.608, 9.332], [-8.36, 14.48, 9.332], [-4.644, 8.044, 9.332], [-8.36, 11.264, 9.332], [-4.644, 4.828, 9.332], [-0.929, 11.264, 9.332], [-10.346, 12.872, 9.332], [-6.63, 6.436, 9.332], [-2.915, 12.872, 9.332], [-2.259, 3.912, 9.332], [-9.69, 16.784, 9.332], [-5.974, 10.348, 9.332], [-9.69, 8.96, 9.332], [-5.974, 15.396, 9.332], [-2.259, 8.96, 9.332], [-0.0, 4.291, 8.001], [-7.432, 4.291, 8.001], [-3.716, 10.727, 8.001], [-3.715, 2.145, 8.001], [-11.147, 15.017, 8.001], [-7.431, 8.581, 8.001], [-9.306, 12.872, 6.938], [-5.59, 6.436, 6.938], [-1.874, 12.872, 6.938], [-2.779, 4.813, 6.937], [-10.21, 17.685, 6.937], [-6.494, 11.249, 6.937], [-10.21, 8.06, 6.937], [-6.494, 14.496, 6.937], [-2.778, 8.06, 6.937], [-0.793, 6.436, 6.653], [-8.224, 6.436, 6.653], [-4.509, 12.872, 6.653], [-1.461, 2.531, 6.653], [-8.893, 15.404, 6.653], [-5.177, 8.968, 6.653], [-8.893, 10.341, 6.656], [-5.178, 3.904, 6.656], [-1.462, 10.341, 6.656], [-3.717, 2.146, 5.5], [-0.001, 8.582, 5.5], [-7.433, 8.582, 5.5], [-11.147, 10.727, 5.5], [-7.431, 4.291, 5.5], [-3.715, 10.727, 5.5], [-5.19, 11.32, 16.885], [-5.218, 14.422, 16.917], [-11.141, 14.532, 16.268], [-5.595, 17.486, 17.0], [-10.688, 17.703, 16.939], [-5.616, 21.098, 17.008], [-10.666, 20.9, 16.941], [-11.16, 24.067, 16.26], [-2.232, 12.82, 16.883], [-2.648, 15.927, 16.868], [-8.19, 15.945, 16.948], [-3.111, 19.263, 16.717], [-8.04, 19.254, 17.021], [-2.68, 22.565, 16.86], [-8.189, 22.617, 16.943], [-8.079, 25.722, 16.737], [-2.578, 9.79, 19.952], [-2.512, 13.003, 19.952], [-8.193, 13.004, 19.8], [-2.554, 16.22, 19.938], [-8.152, 16.174, 19.964], [-2.623, 19.42, 19.772], [-8.152, 19.445, 19.973], [-8.169, 22.719, 19.95], [-5.379, 23.956, 19.951], [-5.359, 14.222, 19.958], [-10.983, 27.142, 19.916], [-5.358, 17.454, 19.942], [-10.924, 17.462, 19.942], [-5.376, 20.717, 19.949], [-10.906, 20.734, 19.946], [-10.958, 23.96, 19.945], [-5.373, 11.615, 22.924], [-5.373, 14.833, 22.924], [-10.947, 14.833, 22.924], [-5.373, 18.051, 22.924], [-10.947, 18.051, 22.924], [-5.373, 21.269, 22.924], [-10.947, 21.269, 22.924], [-10.947, 24.487, 22.924], [-2.586, 12.419, 22.924], [-2.586, 15.637, 22.924], [-8.16, 15.637, 22.924], [-2.586, 18.855, 22.924], [-8.16, 18.855, 22.924], [-2.586, 22.074, 22.924], [-8.16, 22.074, 22.924], [-8.16, 25.292, 22.924], [-2.586, 10.006, 25.857], [-2.586, 13.224, 25.857], [-8.16, 13.224, 25.857], [-2.586, 16.442, 25.857], [-8.16, 16.442, 25.857], [-2.586, 19.66, 25.857], [-8.16, 19.66, 25.857], [-8.16, 22.878, 25.857], [-5.373, 23.682, 25.857], [-5.373, 14.028, 25.857], [-10.946, 26.901, 25.857], [-5.373, 17.246, 25.857], [-10.946, 17.246, 25.857], [-5.373, 20.464, 25.857], [-10.946, 20.464, 25.857], [-10.946, 23.682, 25.857]]}, "structure_relaxed_by_DFT": {"cell_angstrom": [[0.0, 12.872, 0.0], [-11.148, 6.436, 0.0], [0.0, 0.0, 31.357]], "elements": ["Ti", "Ti", "Ti", "Ti", "Ti", "Ti", "Ti", "Ti", "Ti", "Si", "Si", "Si", "Si", "Si", "Si", "Si", "Si", "Si", "Ti", "Ti", "Ti", "Ti", "Ti", "Ti", "Ti", "Ti", "Ti", "Ti", "Ti", "Ti", "Ti", "Ti", "Ti", "Si", "Si", "Si", "Si", "Si", "Si", "Si", "Si", "Si", "Ti", "Ti", "Ti", "Ti", "Ti", "Ti", "Ti", "Ti", "Ti", "Ti", "Ti", "Ti", "Ti", "Ti", "Ti", "Si", "Si", "Si", "Si", "Si", "Si", "Si", "Si", "Si", "Ti", "Ti", "Ti", "Ti", "Ti", "Ti", "Ti", "Ti", "Ti", "Ti", "Ti", "Ti", "Ti", "Ti", "Ti", "Si", "Si", "Si", "Si", "Si", "Si", "Si", "Si", "Si", "Ti", "Ti", "Ti", "Ti", "Ti", "Ti", "Sn", "Sn", "Sn", "Sn", "Sn", "Sn", "Sn", "Sn", "Sn", "Sn", "Sn", "Sn", "Sn", "Sn", "Sn", "Sn", "Sn", "Sn", "Sn", "Sn", "Sn", "Sn", "Sn", "Sn", "Sn", "Sn", "Sn", "Sn", "Sn", "Sn", "Sn", "Sn", "Sn", "Sn", "Sn", "Sn", "Sn", "Sn", "Sn", "Sn", "Sn", "Sn", "Sn", "Sn", "Sn", "Sn", "Sn", "Sn", "Sn", "Sn", "Sn", "Sn", "Sn", "Sn", "Sn", "Sn", "Sn", "Sn", "Sn", "Sn", "Sn", "Sn", "Sn", "Sn"], "positions_angstrom": [[-1.786, 6.445, 14.264], [-9.367, 6.437, 14.373], [-5.699, 12.877, 14.431], [-0.981, 1.6, 14.425], [-8.351, 14.518, 14.374], [-4.564, 7.967, 14.351], [-8.357, 11.224, 14.372], [-4.581, 4.926, 14.322], [-0.969, 11.295, 14.399], [-10.268, 12.874, 14.196], [-6.636, 6.448, 14.401], [-3.017, 12.878, 14.22], [-2.237, 3.926, 14.281], [-9.716, 16.798, 14.3], [-5.972, 10.31, 14.344], [-9.721, 8.949, 14.298], [-5.971, 15.441, 14.344], [-2.22, 8.97, 14.242], [-11.128, 10.732, 13.279], [-7.443, 4.315, 13.296], [-3.746, 10.697, 13.272], [-3.744, 2.19, 13.276], [-11.115, 15.014, 13.272], [-7.448, 8.568, 13.292], [-9.222, 12.873, 11.801], [-5.587, 6.438, 11.838], [-1.821, 12.871, 11.838], [-2.794, 4.866, 11.832], [-10.24, 17.711, 11.83], [-6.504, 11.27, 11.854], [-10.242, 8.031, 11.832], [-6.502, 14.479, 11.853], [-2.798, 8.002, 11.829], [-0.734, 6.437, 11.861], [-8.232, 6.437, 11.912], [-4.492, 12.875, 11.95], [-1.479, 2.555, 11.93], [-8.888, 15.433, 11.909], [-5.194, 8.968, 11.908], [-8.895, 10.314, 11.909], [-5.194, 3.908, 11.9], [-1.48, 10.314, 11.924], [-3.718, 2.145, 10.608], [0.009, 8.593, 10.598], [-7.434, 8.575, 10.603], [0.007, 4.278, 10.599], [-7.434, 4.299, 10.602], [-3.72, 10.73, 10.607], [-1.859, 6.436, 9.332], [-9.29, 6.436, 9.332], [-5.575, 12.872, 9.332], [-0.929, 1.608, 9.332], [-8.36, 14.48, 9.332], [-4.644, 8.044, 9.332], [-8.36, 11.264, 9.332], [-4.644, 4.828, 9.332], [-0.929, 11.264, 9.332], [-10.346, 12.872, 9.332], [-6.63, 6.436, 9.332], [-2.915, 12.872, 9.332], [-2.259, 3.912, 9.332], [-9.69, 16.784, 9.332], [-5.974, 10.348, 9.332], [-9.69, 8.96, 9.332], [-5.974, 15.396, 9.332], [-2.259, 8.96, 9.332], [-0.0, 4.291, 8.001], [-7.432, 4.291, 8.001], [-3.716, 10.727, 8.001], [-3.715, 2.145, 8.001], [-11.147, 15.017, 8.001], [-7.431, 8.581, 8.001], [-9.306, 12.872, 6.938], [-5.59, 6.436, 6.938], [-1.874, 12.872, 6.938], [-2.779, 4.813, 6.937], [-10.21, 17.685, 6.937], [-6.494, 11.249, 6.937], [-10.21, 8.06, 6.937], [-6.494, 14.496, 6.937], [-2.778, 8.06, 6.937], [-0.793, 6.436, 6.653], [-8.224, 6.436, 6.653], [-4.509, 12.872, 6.653], [-1.461, 2.531, 6.653], [-8.893, 15.404, 6.653], [-5.177, 8.968, 6.653], [-8.893, 10.341, 6.656], [-5.178, 3.904, 6.656], [-1.462, 10.341, 6.656], [-3.717, 2.146, 5.5], [-0.001, 8.582, 5.5], [-7.433, 8.582, 5.5], [-11.147, 10.727, 5.5], [-7.431, 4.291, 5.5], [-3.715, 10.727, 5.5], [-5.167, 11.328, 16.912], [-5.202, 14.442, 16.927], [-11.167, 14.528, 16.344], [-5.597, 17.466, 16.986], [-10.686, 17.702, 16.911], [-5.642, 21.12, 16.987], [-10.661, 20.896, 16.906], [-11.196, 24.098, 16.328], [-2.292, 12.774, 16.84], [-2.591, 15.873, 16.874], [-8.198, 15.938, 16.954], [-3.148, 19.243, 16.68], [-8.02, 19.233, 16.991], [-2.668, 22.532, 16.852], [-8.215, 22.615, 16.945], [-8.061, 25.714, 16.726], [-2.578, 9.79, 19.906], [-2.518, 13.011, 19.893], [-8.183, 13.025, 19.719], [-2.56, 16.233, 19.888], [-8.166, 16.176, 19.916], [-2.64, 19.425, 19.662], [-8.169, 19.458, 19.917], [-8.181, 22.732, 19.901], [-5.372, 23.932, 19.898], [-5.341, 14.201, 19.903], [-10.998, 27.143, 19.767], [-5.383, 17.425, 19.896], [-10.933, 17.455, 19.894], [-5.394, 20.706, 19.888], [-10.921, 20.754, 19.885], [-10.959, 23.991, 19.825], [-5.371, 11.616, 22.867], [-5.371, 14.834, 22.867], [-10.945, 14.834, 22.867], [-5.371, 18.052, 22.867], [-10.945, 18.052, 22.867], [-5.371, 21.27, 22.867], [-10.945, 21.27, 22.867], [-10.945, 24.488, 22.867], [-2.584, 12.42, 22.867], [-2.584, 15.638, 22.867], [-8.158, 15.638, 22.867], [-2.584, 18.856, 22.867], [-8.158, 18.856, 22.867], [-2.584, 22.075, 22.867], [-8.158, 22.075, 22.867], [-8.158, 25.293, 22.867], [-2.584, 10.007, 25.8], [-2.584, 13.225, 25.8], [-8.158, 13.225, 25.8], [-2.584, 16.443, 25.8], [-8.158, 16.443, 25.8], [-2.584, 19.661, 25.8], [-8.158, 19.661, 25.8], [-8.158, 22.879, 25.8], [-5.371, 23.684, 25.8], [-5.371, 14.03, 25.8], [-10.945, 26.902, 25.8], [-5.371, 17.248, 25.8], [-10.945, 17.248, 25.8], [-5.371, 20.466, 25.8], [-10.945, 20.466, 25.8], [-10.945, 23.684, 25.8]]}, "work_of_adhesion_is_capped": "The calculated work to part is larger than the metal's own work of cohesion, so the work of adhesion is the latter. The work to part is the interface's, and a margin of under about 0.1 J/m² doesn't settle which would break first.", "run_times": ["search of a film's placings with PET-MAD (160 atoms): 112 s on 16 vCPUs (AMD EPYC).", "r²SCAN+rVV10 relaxation of a slab (160 atoms): 303 s on 60 vCPUs (AMD EPYC).", "r²SCAN+rVV10 relaxation of a slab, 4 runs (64 to 96 atoms): 95 to 2,097 s each on 16 vCPUs (AMD EPYC, Intel Xeon)."]}